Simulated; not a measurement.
{"formula": "NpO(PO4)", "space_group": "Pnma", "property": "magnetic ground state among collinear orders", "method": {"name": "r²SCAN", "program": "dft", "known_error": "On compounds of Ce, Yb and the actinides in our tests, it told rightly whether a magnet has a net moment or is an antiferromagnet in 29 of 41, and gave moments to 30 of 43 that have no magnetic order."}, "notes": ["The moments are spins alone, and a site's is that within a sphere whose radius is about 0.4 of its atom's shortest bond.", "The values with spin–orbit coupling rest on a further run, with no atom moved and the spins started along c. All the others leave it out. A small change in an actinide's spin doesn't show that the coupling matters little.", "A partly filled 5f shell has several states in r²SCAN, and a calculation can end in one that is up to 0.1 eV per atom above the lowest, with another gap and another ranking of the magnetic orders.", "The moments on neptunium are the spins alone, without the orbital moment, which opposes the spin and is usually as large or larger. The real moments on neptunium, and their order, may be quite different, or they may vanish.", "The fillings of the 5f orbitals in these states weren't compared, so some of the difference between them may not be a coupling of the spins.", "r²SCAN puts the filled 5f levels of neptunium too high and the empty ones too low, so the real gap may be much wider than r²SCAN's, as it was by 1.5 to 2 eV in our tests of three dioxides.", "With spin–orbit coupling a gap in r²SCAN is usually too narrow, so it needn't be nearer the real one than the gap without."], "caution": "Some of these results are doubtful; see the notes after them.", "structure": {"cell": {"a": 7.937, "b": 6.889, "c": 7.559}, "sites": [["Np", "4c", 0.1225, 0.25, 0.2558], ["P", "4c", 0.3803, 0.25, 0.6402], ["O", "4c", 0.037, 0.25, 0.9816], ["O", "4c", 0.219, 0.25, 0.5267], ["O", "4c", 0.3697, 0.25, 0.1834], ["O", "8d", 0.1157, 0.5686, 0.2572]], "relaxed_in": "r²SCAN", "starting_structure": "a calculated one from the Alexandria database"}, "values": {"magnetic_order": "antiferromagnetic", "kind_of_order_is_decided_in_this_method": true, "net_moment_μB_per_formula_unit": 0.0, "site_moments_μB": {"Np": [1.8, -1.8]}, "with_spin_orbit": {"sizes_of_spin_moments_μB": {"Np": 1.67}}, "without_it_on_the_same_k_points": {"sizes_of_spin_moments_μB": {"Np": 1.8}}, "list_of_orders": [{"order": "the ground state's order (spins opposed in all of the Np–Np pairs at 3.97 Å and all at 5.41 Å)", "energy_meV_per_magnetic_atom": -21}, {"order": "spins opposed in all of the Np–Np pairs at 3.97 Å and half at 5.41 Å", "energy_meV_per_magnetic_atom": -21}, {"order": "spins opposed in all of the Np–Np pairs at 3.97 Å and none at 5.41 Å", "energy_meV_per_magnetic_atom": -21}, {"order": "spins opposed in half of the Np–Np pairs at 3.97 Å and half at 5.41 Å", "energy_meV_per_magnetic_atom": -10.3}, {"order": "parallel spins", "energy_meV_per_magnetic_atom": 0}]}, "ground_state": {"method": "r²SCAN", "program": "dft", "energy_above_hull_meV_per_atom": 35}, "notes_on_the_results": {"notes": ["By their coarse meshes of k-points, the list's energies can be several meV off.", "The crystal lies 35 meV per atom above another structure of this formula, one built by analogy with a form of UPO₅, in space group P-1.", "Spins are opposed in all of the Np–Np pairs at 3.97 Å and in all at 5.41 Å. The spins form (100) layers 2.0 Å apart, two up and two down. The pairs that O bridges at over 140° are Np–O–Np at 3.97 Å (151°), all opposed.", "This is the lowest state found from 11 collinear starts. The list's distances and energies, per Np, are from rougher runs with fewer k-points, on the structure relaxed from parallel spins. With the full k-points, and relaxed only where that promised a gain, this state lies 21 meV per Np below parallel spins. Relaxing this order promised next to no gain, so its structure is the one to which the parallel start relaxed. The list leaves out further states, from −9.6 up."]}}